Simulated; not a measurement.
{"series": "XPS lines: O in place of the N on the dangling bonds in a stack of SiO₂ on the polar faces of Al₀.₂₅Ga₀.₇₅N", "what_changes": "the site. The atom with the hole differs too, as each member says", "about": "These values are gathered from the members' own records, and the series may have further members that aren't given here. A pair of members is compared in the methods that have both. The methods disagree on it if two put it in opposite orders, each by more than any stated margin, and it's otherwise too close to tell if one is within that margin. Signs are counted likewise. A percentage is null where the mean size is within the margin. Agreement between methods doesn't show that they're right.", "quantities": [{"quantity": "the change that the defect makes in an atom's Al 2p binding energy, in eV, with the defect in charge 0", "methods_and_checks": ["XPS binding energies by ΔSCF in VASP 6.6.1, with plane waves to 420 eV and PAW potentials, in the screened hybrid HSE06, the meta-GGA r²SCAN and the GGA PBEsol, each self-consistent. A binding energy is the total energy with one core electron taken from one atom, less the ground state's, with the atoms held. The valence electrons relax about the hole. The hole is spherical and has no spin, and the other core electrons are frozen, so there are no multiplets, spin–orbit splittings, satellites or widths. The structures were relaxed beforehand in our DFT code's HSE06. The runs have the one k-point (¼, ¼, ¼). The electron leaves the cell, and the hole's periodic images are removed by this study's own solution of Komsa and Pasquarello's model, with the layers' calculated optical permittivities. That leaves a lone hole at its nearest interface, with the thick layer on each side going on for ever, and with any layer of under 8.5 Å between them as it is. No layer has free carriers. The defect has the lowest form that a search found near its site, from starts that were built by rule or proposed by learned potentials. It's named as it was built, and its bonds show what it became. Only a few of the added and near atoms have a hole. Most near ones were picked for a bond to an added atom or for the largest change of their potential in our DFT code, so they aren't typical. Each charge has the spin that a search for lower electronic states found in our DFT code, and keeps it with the hole. Of the charges that stayed at the defect, those given are up to three that HSE06 has lowest as the Fermi level crosses the gap of Al₀.₂₅Ga₀.₇₅N, with the one at its top, and the neutral one of a bare O vacancy. None under −4 was tried, and those over +4 only for some impurities and added protons. The defect's own images are removed by that model too, with static permittivities, and its cell is lined up with the clean stack at the far atoms. Each binding energy is calculated as a difference from the same line in a gas, and put on an absolute scale by the measured Al 2p at 79.33 eV in Al(C₅H₇O₂)₃ (as given in Schaaf, Lawrence Berkeley Laboratory preprint LBL-4176, 1975, on an old scale that is probably about 0.2 eV low). A shift uses no measured value. The valence edge of Al₀.₂₅Ga₀.₇₅N is its bulk's, at the layer's middle in the clean stack, in each functional's own bands, and a crystal's includes spin–orbit coupling. Its distance from this cell's last filled level is our DFT code's, with r²SCAN's for PBEsol. A measurement from the Fermi level is higher by that level's height over the edge. Against measurements, this study's HSE06 values (r²SCAN's at metals) were off on average by 0.32 eV (28.4%) in 55 shifts of atoms at interfaces or defects (with the right sign in 50 of the 51 of 0.3 eV or more), 0.33 eV (12.1%) in 16 shifts between layers (with the right sign in 16 of the 16 of 0.3 eV or more) and 0.42 eV (42% of a typical shift of 1 eV) in 38 lines counted from another element's or from a metal's Fermi level. Our marks are 25% with nine right signs in ten for each of the first two groups, and 0.5 eV for the third. By those, the first misses. Without GeO₂'s values, whose miss led us to change Ge's PAW file, the first group was 0.29 eV (26.6%) off, and the first misses. 49 more measured values have no calculated one. A measured peak's assignment to a bonding is itself often inferred, and some were measured on another shell, as Ga's and Ge's 3d. As a test of the frozen core, HSE06's shifts between gas molecules were set against all-electron ΔSCF in PySCF: Al 2p was, on average over 2 shifts, 0.15 eV (12%) off. Each value is one atom's, in one small model, and atoms of one bonding differ by a few tenths of an eV in a glass. The core is frozen but for the hole."], "members": [{"member": "a dangling bond on N, backed by two Al and one Ga, with O in place of the N (built at H174 and N15), 1.0 Å into the Al₀.₂₅Ga₀.₇₅N from interface 2: Al22, bonded to the added O, with bonds to three N and one O", "HSE06": 0.32, "r²SCAN": 0.32, "PBEsol": 0.3}, {"member": "a dangling bond on N, backed by two Ga and one Al, with O in place of the N (built at H175 and N2), 1.1 Å into the Al₀.₂₅Ga₀.₇₅N from interface 2: Al16, bonded to the added O, with bonds to three N and one O", "HSE06": 0.23, "r²SCAN": 0.22, "PBEsol": 0.21}], "agreement": {"margin": 0.1, "all methods": {"on_each_member's_sign": {"agree": 2, "disagree": 0}, "on_each_pair's_order": {"agree": 0, "disagree": 0, "too_close_to_tell": 1}}, "r²SCAN against HSE06": {"on_each_member's_sign": {"agree": 2, "disagree": 0}, "on_each_pair's_order": {"agree": 0, "disagree": 0, "too_close_to_tell": 1}, "mean_difference": -0.005, "mean_absolute_difference_as_percent_of_the_mean_size": 1.8, "mean_absolute_difference_in_changes_between_members_as_percent_of_their_mean_size": null}, "PBEsol against HSE06": {"on_each_member's_sign": {"agree": 2, "disagree": 0}, "on_each_pair's_order": {"agree": 0, "disagree": 0, "too_close_to_tell": 1}, "mean_difference": -0.02, "mean_absolute_difference_as_percent_of_the_mean_size": 7.3, "mean_absolute_difference_in_changes_between_members_as_percent_of_their_mean_size": null}}}, {"quantity": "the change that the defect makes in an atom's Ga 2p binding energy, in eV, with the defect in charge 0", "methods_and_checks": ["XPS binding energies by ΔSCF in VASP 6.6.1, with plane waves to 420 eV and PAW potentials, in the screened hybrid HSE06, the meta-GGA r²SCAN and the GGA PBEsol, each self-consistent. A binding energy is the total energy with one core electron taken from one atom, less the ground state's, with the atoms held. The valence electrons relax about the hole. The hole is spherical and has no spin, and the other core electrons are frozen, so there are no multiplets, spin–orbit splittings, satellites or widths. The structures were relaxed beforehand in our DFT code's HSE06. The runs have the one k-point (¼, ¼, ¼). The electron leaves the cell, and the hole's periodic images are removed by this study's own solution of Komsa and Pasquarello's model, with the layers' calculated optical permittivities. That leaves a lone hole at its nearest interface, with the thick layer on each side going on for ever, and with any layer of under 8.5 Å between them as it is. No layer has free carriers. The defect has the lowest form that a search found near its site, from starts that were built by rule or proposed by learned potentials. It's named as it was built, and its bonds show what it became. Only a few of the added and near atoms have a hole. Most near ones were picked for a bond to an added atom or for the largest change of their potential in our DFT code, so they aren't typical. Each charge has the spin that a search for lower electronic states found in our DFT code, and keeps it with the hole. Of the charges that stayed at the defect, those given are up to three that HSE06 has lowest as the Fermi level crosses the gap of Al₀.₂₅Ga₀.₇₅N, with the one at its top, and the neutral one of a bare O vacancy. None under −4 was tried, and those over +4 only for some impurities and added protons. The defect's own images are removed by that model too, with static permittivities, and its cell is lined up with the clean stack at the far atoms. Each binding energy is calculated as a difference from the same line in a gas. A shift uses no measured value. The valence edge of Al₀.₂₅Ga₀.₇₅N is its bulk's, at the layer's middle in the clean stack, in each functional's own bands, and a crystal's includes spin–orbit coupling. Its distance from this cell's last filled level is our DFT code's, with r²SCAN's for PBEsol. A measurement from the Fermi level is higher by that level's height over the edge. Against measurements, this study's HSE06 values (r²SCAN's at metals) were off on average by 0.32 eV (28.4%) in 55 shifts of atoms at interfaces or defects (with the right sign in 50 of the 51 of 0.3 eV or more), 0.33 eV (12.1%) in 16 shifts between layers (with the right sign in 16 of the 16 of 0.3 eV or more) and 0.42 eV (42% of a typical shift of 1 eV) in 38 lines counted from another element's or from a metal's Fermi level. Our marks are 25% with nine right signs in ten for each of the first two groups, and 0.5 eV for the third. By those, the first misses. Without GeO₂'s values, whose miss led us to change Ge's PAW file, the first group was 0.29 eV (26.6%) off, and the first misses. 49 more measured values have no calculated one. A measured peak's assignment to a bonding is itself often inferred, and some were measured on another shell, as Ga's and Ge's 3d. Of the shifts in the first two groups, Ga's 6 were 0.39 eV (55%) off, too small. As a test of the frozen core, HSE06's shifts between gas molecules were set against all-electron ΔSCF in PySCF: Ga 2p was, on average over 2 shifts, 0.08 eV (5%) too large. Each value is one atom's, in one small model, and atoms of one bonding differ by a few tenths of an eV in a glass. The core is frozen but for the hole."], "members": [{"member": "a dangling bond on N, backed by two Al and one Ga, with O in place of the N (built at H174 and N15), 1.0 Å into the Al₀.₂₅Ga₀.₇₅N from interface 2: Ga29, bonded to the added O, with bonds to three N and one O", "HSE06": 0.37, "r²SCAN": 0.35, "PBEsol": 0.33}, {"member": "a dangling bond on N, backed by two Ga and one Al, with O in place of the N (built at H175 and N2), 1.1 Å into the Al₀.₂₅Ga₀.₇₅N from interface 2: Ga18, bonded to the added O, with bonds to three N and one O", "HSE06": 0.28, "r²SCAN": 0.27, "PBEsol": 0.25}], "agreement": {"margin": 0.1, "all methods": {"on_each_member's_sign": {"agree": 2, "disagree": 0}, "on_each_pair's_order": {"agree": 0, "disagree": 0, "too_close_to_tell": 1}}, "r²SCAN against HSE06": {"on_each_member's_sign": {"agree": 2, "disagree": 0}, "on_each_pair's_order": {"agree": 0, "disagree": 0, "too_close_to_tell": 1}, "mean_difference": -0.015, "mean_absolute_difference_as_percent_of_the_mean_size": 4.6, "mean_absolute_difference_in_changes_between_members_as_percent_of_their_mean_size": null}, "PBEsol against HSE06": {"on_each_member's_sign": {"agree": 2, "disagree": 0}, "on_each_pair's_order": {"agree": 0, "disagree": 0, "too_close_to_tell": 1}, "mean_difference": -0.035, "mean_absolute_difference_as_percent_of_the_mean_size": 10.8, "mean_absolute_difference_in_changes_between_members_as_percent_of_their_mean_size": null}}}, {"quantity": "the added atom's O 1s binding energy from the valence edge of Al₀.₂₅Ga₀.₇₅N, in eV, with the defect in charge 0", "methods_and_checks": ["XPS binding energies by ΔSCF in VASP 6.6.1, with plane waves to 420 eV and PAW potentials, in the screened hybrid HSE06, the meta-GGA r²SCAN and the GGA PBEsol, each self-consistent. A binding energy is the total energy with one core electron taken from one atom, less the ground state's, with the atoms held. The valence electrons relax about the hole. The hole is spherical and has no spin, and the other core electrons are frozen, so there are no multiplets, spin–orbit splittings, satellites or widths. The structures were relaxed beforehand in our DFT code's HSE06. The runs have the one k-point (¼, ¼, ¼). The electron leaves the cell, and the hole's periodic images are removed by this study's own solution of Komsa and Pasquarello's model, with the layers' calculated optical permittivities. That leaves a lone hole at its nearest interface, with the thick layer on each side going on for ever, and with any layer of under 8.5 Å between them as it is. No layer has free carriers. The defect has the lowest form that a search found near its site, from starts that were built by rule or proposed by learned potentials. It's named as it was built, and its bonds show what it became. Only a few of the added and near atoms have a hole. Most near ones were picked for a bond to an added atom or for the largest change of their potential in our DFT code, so they aren't typical. Each charge has the spin that a search for lower electronic states found in our DFT code, and keeps it with the hole. Of the charges that stayed at the defect, those given are up to three that HSE06 has lowest as the Fermi level crosses the gap of Al₀.₂₅Ga₀.₇₅N, with the one at its top, and the neutral one of a bare O vacancy. None under −4 was tried, and those over +4 only for some impurities and added protons. The defect's own images are removed by that model too, with static permittivities, and its cell is lined up with the clean stack at the far atoms. Each binding energy is calculated as a difference from the same line in a gas, and put on an absolute scale by the measured O 1s at 539.9 eV in H₂O (as given in Huang, J. Chem. Theory Comput., 20, 7990, 2024). A shift uses no measured value. The valence edge of Al₀.₂₅Ga₀.₇₅N is its bulk's, at the layer's middle in the clean stack, in each functional's own bands, and a crystal's includes spin–orbit coupling. Its distance from this cell's last filled level is our DFT code's, with r²SCAN's for PBEsol. A measurement from the Fermi level is higher by that level's height over the edge. Against measurements, this study's HSE06 values (r²SCAN's at metals) were off on average by 0.32 eV (28.4%) in 55 shifts of atoms at interfaces or defects (with the right sign in 50 of the 51 of 0.3 eV or more), 0.33 eV (12.1%) in 16 shifts between layers (with the right sign in 16 of the 16 of 0.3 eV or more) and 0.42 eV (42% of a typical shift of 1 eV) in 38 lines counted from another element's or from a metal's Fermi level. Our marks are 25% with nine right signs in ten for each of the first two groups, and 0.5 eV for the third. By those, the first misses. Without GeO₂'s values, whose miss led us to change Ge's PAW file, the first group was 0.29 eV (26.6%) off, and the first misses. 49 more measured values have no calculated one. A measured peak's assignment to a bonding is itself often inferred, and some were measured on another shell, as Ga's and Ge's 3d. Of the shifts in the first two groups, O's 12 were 0.50 eV (32.1%) off. As a test of the frozen core, HSE06's shifts between gas molecules were set against all-electron ΔSCF in PySCF: O 1s was, on average over 15 shifts, 0.02 eV (1%) off. Each value is one atom's, in one small model, and atoms of one bonding differ by a few tenths of an eV in a glass. The core is frozen but for the hole."], "members": [{"member": "a dangling bond on N, backed by two Al and one Ga, with O in place of the N (built at H174 and N15), 1.0 Å into the Al₀.₂₅Ga₀.₇₅N from interface 2: O267, added, with bonds to two Al and one Ga", "HSE06": 529.36, "r²SCAN": 529.95, "PBEsol": 530.24}, {"member": "a dangling bond on N, backed by two Ga and one Al, with O in place of the N (built at H175 and N2), 1.1 Å into the Al₀.₂₅Ga₀.₇₅N from interface 2: O267, added, with bonds to two Ga and one Al", "HSE06": 529.26, "r²SCAN": 529.84, "PBEsol": 530.16}], "agreement": {"margin": 0.1, "all methods": {"on_each_member's_sign": {"agree": 2, "disagree": 0}, "on_each_pair's_order": {"agree": 0, "disagree": 0, "too_close_to_tell": 1}}, "r²SCAN against HSE06": {"on_each_member's_sign": {"agree": 2, "disagree": 0}, "on_each_pair's_order": {"agree": 0, "disagree": 0, "too_close_to_tell": 1}, "mean_difference": 0.585, "mean_absolute_difference_as_percent_of_the_mean_size": 0.1, "mean_absolute_difference_in_changes_between_members_as_percent_of_their_mean_size": 10.0}, "PBEsol against HSE06": {"on_each_member's_sign": {"agree": 2, "disagree": 0}, "on_each_pair's_order": {"agree": 0, "disagree": 0, "too_close_to_tell": 1}, "mean_difference": 0.89, "mean_absolute_difference_as_percent_of_the_mean_size": 0.2, "mean_absolute_difference_in_changes_between_members_as_percent_of_their_mean_size": 20.0}}}]}